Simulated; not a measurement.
{"formula": "C23H22O5", "space_group": "P1", "property": "effective masses", "method": {"name": "r²SCAN+rVV10 without spin–orbit coupling or phonons, as the bare bands' conductivity masses, averaged over each edge's carriers at 300 K", "program": "The DFT code and BoltzTraP2 26.3.1"}, "notes": ["A carrier's mass is the harmonic mean over directions.", "The distance to the next band is the least at one k-point, among the states within 0.1 eV of the edge.", "Values are capped at 50 mₑ. A heavier mass is only rough, and the interpolation's noise can make it far too light.", "Coordinates of k are in the reciprocal axes of the conventional cell.", "The remaining notes are on the crystal's structure and ground state.", "In a crystal of molecules, the gap in r²SCAN+rVV10 was typically 35 to 45% narrower than by G₀W₀ in our tests."], "structure": {"cell": {"a": 7.644, "b": 8.093, "c": 7.914, "alpha": 70.4, "beta": 78.35, "gamma": 74.2}, "sites": [["C", "1a", 0, 0, 0], ["C", "1a", -0.0049, 0.0678, 0.5513], ["C", "1a", 0.0286, 0.3684, 0.387], ["C", "1a", 0.046, 0.6742, 0.2863], ["C", "1a", 0.091, 0.1987, 0.5094], ["C", "1a", 0.1258, 0.6387, 0.9749], ["C", "1a", 0.1867, 0.7899, 0.2411], ["C", "1a", 0.1947, 0.9029, 0.0395], ["C", "1a", 0.2581, 0.7639, 0.9319], ["C", "1a", 0.334, 0.0187, -0.0057], ["C", "1a", 0.5188, 0.4382, 0.7198], ["C", "1a", 0.5217, 0.1491, 0.3185], ["C", "1a", 0.5805, 0.9854, 0.4488], ["C", "1a", 0.6122, 0.287, 0.269], ["C", "1a", 0.7008, 0.4265, 0.7742], ["C", "1a", 0.7345, 0.9612, 0.5268], ["C", "1a", 0.7715, 0.2667, 0.3452], ["C", "1a", 0.8255, 0.5797, 0.1647], ["C", "1a", 0.8333, 0.0982, 0.4742], ["C", "1a", 0.8728, 0.4055, 0.3009], ["C", "1a", 0.8839, 0.8906, 0.0385], ["C", "1a", 0.9372, 0.1956, 0.9193], ["C", "1a", 0.9628, 0.6967, 0.1169], ["H", "1a", 0.0304, 0.5373, 0.8317], ["H", "1a", 0.0383, 0.9372, 0.6468], ["H", "1a", 0.1526, 0.8782, 0.3268], ["H", "1a", 0.1928, 0.4989, 0.0383], ["H", "1a", 0.2124, 0.1793, 0.5707], ["H", "1a", 0.2688, 0.834, 0.7871], ["H", "1a", 0.2913, 0.12, 0.0654], ["H", "1a", 0.3218, 0.7024, 0.2663], ["H", "1a", 0.3528, 0.0892, 0.85], ["H", "1a", 0.3952, 0.6872, 0.9633], ["H", "1a", 0.4003, 0.1692, 0.2571], ["H", "1a", 0.4653, 0.932, 0.0331], ["H", "1a", 0.4242, 0.3888, 0.8379], ["H", "1a", 0.4565, 0.5775, 0.6524], ["H", "1a", 0.5044, 0.8804, 0.4876], ["H", "1a", 0.5348, 0.3592, 0.6276], ["H", "1a", 0.5604, 0.413, 0.1721], ["H", "1a", 0.6888, 0.5029, 0.8681], ["H", "1a", 0.7426, 0.9365, 0.0126], ["H", "1a", 0.7835, 0.8381, 0.6307], ["H", "1a", 0.7987, 0.473, 0.6573], ["H", "1a", 0.935, 0.7096, 0.3883], ["O", "1a", 0.0237, 0.3077, 0.9038], ["O", "1a", 0.062, 0.6512, 0.815], ["O", "1a", 0.1316, 0.4879, 0.3628], ["O", "1a", 0.6889, 0.6322, 0.0856], ["O", "1a", 0.7735, 0.2385, 0.8618]], "relaxed_in": "r²SCAN+rVV10", "starting_structure": "a measured one from the Crystallography Open Database"}, "values": {"electron_mass_mₑ": 6.5, "electron_masses_by_direction_mₑ": {"along a": 2.5, "at 6° from [01−1]": 18, "at 17° from [1−1−1]": "over 50"}, "electron_density_of_states_mass_mₑ": 8.6, "effective_density_of_conduction_states_at_300_K_per_cm3": 6.3e+20, "conduction_bottom_at": "zone-boundary point k = (0, 0, 0.5)", "distance_to_the_next_conduction_band_eV": 0.6, "hole_mass_mₑ": 7.4, "hole_masses_by_direction_mₑ": {"at 6° from b": 3.5, "at 4° from the normal to the bc plane": 11, "at 8° from the normal to the ab plane": 39}, "hole_density_of_states_mass_mₑ": 6.8, "effective_density_of_valence_states_at_300_K_per_cm3": 4.4e+20, "valence_top_at": "zone-boundary point k = (0, 0, 0.5)", "distance_to_the_next_valence_band_eV": 0.19}, "ground_state": {"method": "r²SCAN+rVV10", "program": "dft", "energy_above_hull_meV_per_atom": 186, "magnetic_order": "none"}, "notes_on_the_results": {"notes": ["Electrons, whose edge lies at the zone-boundary point k = (0, 0, 0.5): 2.50 mₑ along a, 17.9 at 6° from [01−1] and 150 at 17° from [1−1−1], with a harmonic mean of 6.48. Their density-of-states mass, with all bands and valleys, is 8.61 mₑ. At the edge's own wavevector, the next band lies 0.75 eV higher. Among the states within 0.1 eV of the edge, that vertical distance falls to about 0.60 eV.", "The remaining notes are on the crystal's structure and ground state.", "Its volume ends 8% smaller and its cell's c ends 6% shorter than in the measured structure from which it began. The calculation leaves out thermal and zero-point expansion."], "on_the_method": {"known_error": "We have no test on crystals of molecules or on bands as narrow as its electrons' and holes', whose masses depend strongly on the functional, and whose real carriers often hop as small polarons."}}, "run_times": {"this_property": ["r²SCAN+rVV10 single point with band energies, 5 runs (50 atoms, 3×3×3 k-mesh): from 10 s (bands at 1 k-point) to 60 s (bands at 320 k-points) on 16 vCPUs (AMD EPYC), summing to 3.2 min.", "BoltzTraP2, band interpolation and Boltzmann transport (50 atoms, 4 bands, 335 irreducible k-points): 3 s on 4 vCPUs (AMD EPYC).", "Together these used 52 vCPU-minutes."]}}